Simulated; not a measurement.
{"formula": "Al2AsP", "space_group": "P-4m2", "property": "point defect", "of": {"defect": "C on P's site"}, "method": {"name": "HSE06 supercell at one k-point, with the atoms held where r²SCAN left them after a search in PBEsol, and corrected for its size", "program": "VASP 6.6.1, with our DFT code for the band gap and the permittivities, and pydefect 0.10.1 for the correction"}, "notes": ["Charges from +1 to −1 were calculated, in a supercell of 48 atoms whose images lie 10.4 Å apart. There, at one mean-value k-point, away from Γ, VASP relaxed ten defect structures with PBEsol, and then, with r²SCAN, the best at each charge that the defect held. A relaxation stops, often at its first step in the second functional, once it is predicted to gain under 4 meV more in the first or 8 meV in the second, and that gain is counted. One that runs out of steps may have up to 50 meV left. The size correction (after Kumagai and Oba) uses a static permittivity of 9.8 to 9.9 by axis.", "Only the nearest neighbours are listed, so longer bonds may be left out.", "The remaining notes are on the crystal's structure and ground state.", "The gap in r²SCAN is typically 20 to 30% too narrow, by our tests."], "caution": "Some of these results are doubtful; see the notes after them.", "values": {"host_band_gap_eV": 1.92, "stable_charges": [0, -1], "transition_levels": [{"charges": "0/-1", "above_valence_band_eV": null, "below_conduction_band_eV": null}]}, "structure": {"cell": {"a": 3.943, "c": 5.578}, "sites": [["Al", "2g", 0, 0.5, 0.2581], ["As", "1a", 0, 0, 0], ["P", "1c", 0.5, 0.5, 0.5]], "relaxed_in": "r²SCAN", "starting_structure": "a calculated one, made by putting other elements into a structure from the Materials Project or the Crystallography Open Database and relaxing it with the learned potential PET-OMat"}, "ground_state": {"method": "r²SCAN", "program": "our DFT code", "energy_above_hull_meV_per_atom": 7, "magnetic_order": "none"}, "notes_on_the_results": {"notes": ["VASP then ran HSE06 on two of the defect's structures and on the perfect cell, with the atoms held. Those are the states that were stable in r²SCAN or might become so, and the hybrid hasn't tested any other charge. The valence-band top is the perfect cell's highest level, moved by r²SCAN's step from its k-point to the true top, and the gap of 1.9 eV is HSE06's by our DFT code.", "A carrier is widely spread in the hybrid. In so small a cell its exchange with itself and the size correction then make its level too deep, so that isn't settled. In our tests such acceptors came out 0.15 to 0.35 eV deeper than measured.", "As the Fermi level rises through the gap, the defect's charge goes from 0 to −1. (0/−1) isn't settled, and came out 0.13 eV above the valence-band top and 1.79 eV below the conduction-band bottom. No positive state was found to be stable in the gap.", "Counting from the valence-band top, the study from r²SCAN's energies, in the same gap, has (0/−1) shallow, about 0.073 eV from the valence-band top by a hydrogen-like model.", "At a charge of −1, it has 4 Al at 2.02 Å, where P had 4 Al at 2.39 Å. At a charge of 0, with one unpaired electron and 63% of the atoms' spin on eight As, it has 4 Al at 2.01 Å, where P had 4 Al at 2.39 Å.", "At a charge of 0 a carrier has a wide orbital, which in so small a cell gains up to 0.13 eV too much by exchange with itself, so it may be bound that much less.", "Another form of this crystal is 3 meV per atom lower, so this one may be unstable to a distortion that this supercell can't hold."], "on_the_method": {"known_error": "Only two deep acceptors' levels were checked, which were 0.06 and 0.13 eV deeper than measured."}}, "run_times": {"this_property": ["Our DFT code, r²SCAN single point (4 atoms, 96 k-points): 5 s on 4 vCPUs (AMD EPYC).", "Our DFT code, HSE06 single point (4 atoms, 108 k-points): 10 s on 16 vCPUs (AMD EPYC).", "Our DFT code, r²SCAN single point with band energies (4 atoms, 216 k-points, bands at 4 k-points): 6 s on 4 vCPUs (AMD EPYC).", "Our DFT code, r²SCAN DFPT Γ-point phonons, permittivity and Born charges with their ground state (4 atoms, 245 k-points, 700-point k-mesh for the density and further k-points of its own for the field's response): 57 s on 4 vCPUs (AMD EPYC).", "pydefect, finite-size charge corrections, 10 runs: 2 to 3 s each on 4 vCPUs (AMD EPYC), summing to 21 s.", "Its runs, timed or not, include those on the perfect crystal, and the semilocal search for the defect's structures."]}}